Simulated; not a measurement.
{"formula": "Cs2Ni3S4", "space_group": "P6_3/mmc", "property": "point defect", "of": {"defect": "interstitial H"}, "method": {"name": "DD-RSH-CAM supercell at one k-point, with the atoms held where r²SCAN+rVV10 left them after a search in PBEsol, and corrected for its size", "program": "VASP 6.6.1, with our DFT code for the band gap and the permittivities, and pydefect 0.10.1 for the correction"}, "notes": ["Charges from +1 to −1 were calculated, in a supercell of 54 atoms whose images lie 10.1 Å apart. There, at one mean-value k-point, away from Γ, VASP relaxed 14 defect structures with PBEsol, and then, with r²SCAN+rVV10, the best at each charge that the defect held. A relaxation stops, often at its first step in the second functional, once it is predicted to gain under 4 meV more in the first or 8 meV in the second, and that gain is counted. One that runs out of steps may have up to 50 meV left. The size correction (after Kumagai and Oba) uses a static permittivity of 6.4 to 8.9 by axis.", "VASP then ran DD-RSH-CAM on three of the defect's structures and on the perfect cell, with the atoms held. Those are the states that were stable in r²SCAN or might become so, and the hybrid hasn't tested any other charge. The valence-band top is the perfect cell's highest level, moved by r²SCAN's step from its k-point to the true top, and the gap of 4.3 eV is DD-RSH-CAM's by our DFT code. DD-RSH-CAM's share of exact exchange falls from 100% at short range to 16% at long range, which is the inverse of the crystal's electronic permittivity, and is half way between at 0.4 Å. Where a band edge is made of d levels whose shell isn't full, DD-RSH-CAM's gap can be far too wide: by 1 to 3 eV in the monoxides from MnO to NiO (Liu et al., 2020, J. Phys.: Condens. Matter 32, 015502). In our tests it is 0.7 eV too wide in TiO₂, whose shell is empty, and in LiCoO₂, whose cobalt has no moment, it is 6.5 eV where HSE06 gives 4.2.", "Only its likeliest places were calculated, so a lower one may have been missed.", "The remaining notes are on the crystal's structure and ground state.", "The gap in r²SCAN+rVV10 is typically 20 to 30% too narrow, by our tests."], "caution": "Some of these results are doubtful; see the notes after them.", "values": {"stable_charges": null, "transition_levels": null}, "structure": {"cell": {"a": 5.81, "c": 14.951}, "sites": [["Cs", "4f", "1/3", "2/3", 0.0877], ["Ni", "6h", 0.8337, 0.6674, 0.25], ["S", "4e", 0, 0, 0.1548], ["S", "4f", "1/3", "2/3", 0.6548]], "relaxed_in": "r²SCAN+rVV10", "starting_structure": "a calculated one from the Materials Project"}, "ground_state": {"method": "r²SCAN+rVV10", "program": "our DFT code", "energy_above_hull_meV_per_atom": 0, "magnetic_order": "none"}, "notes_on_the_results": {"notes": ["Its levels in DD-RSH-CAM aren't settled, since not every run finished soundly.", "Counting from the valence-band top, the study from r²SCAN+rVV10's energies, in HSE06's gap of 2.4 eV, has (+1/0) at 1.10 eV; (0/−1) at 2.02 eV. That puts (+1/0) 1.28 eV and (0/−1) 0.36 eV below HSE06's conduction-band bottom.", "These further numbers aren't settled. DD-RSH-CAM has only a state at a charge of +1, and so no level.", "Another form of this crystal is 3 meV per atom lower, so this one may be unstable to a distortion that this supercell can't hold."], "on_the_method": {"known_error": "This sort of defect wasn't checked systematically, but donors' levels deeper than 0.1 eV were 0.4 eV from measured ones on average, and anion vacancies' 0.2 eV."}}, "run_times": {"this_property": ["Our DFT code, r²SCAN DFPT permittivity and Born charges with their ground state (18 atoms, 81 k-points, further k-points of its own for the field's response): 18 s on 16 vCPUs (AMD EPYC).", "Our DFT code, RPA@r²SCAN dielectric matrix at one q-point with its ground state (18 atoms, 4 k-points, 1,823 empty bands, 150 eV screening cutoff): 68 s on 16 vCPUs (AMD EPYC).", "Our DFT code, DD-RSH-CAM single point (18 atoms, 50 k-points): 2.5 min on 16 vCPUs (AMD EPYC).", "Our DFT code, DD-RSH-CAM's screened stand-in single point with band energies (18 atoms, 50 k-points, bands at 3 k-points): 4.3 min on 16 vCPUs (AMD EPYC).", "Our DFT code, r²SCAN single point, 2 runs (18 atoms): 14 s (32 k-points) and 19 s (147 k-points) on 4 vCPUs (AMD EPYC).", "Our DFT code, r²SCAN single point with band energies, 3 runs (18 atoms, 32 k-points): from 10 s (bands at 33 k-points) to 11 s (bands at 42 k-points) on 16 vCPUs (AMD EPYC), summing to 31 s.", "Our DFT code, HSE06 single point with band energies (18 atoms, 50 k-points, bands at 3 k-points): 3.4 min on 16 vCPUs (AMD EPYC).", "Our DFT code, r²SCAN single point with band energies (18 atoms, 50 k-points, bands at 4 k-points): 12 s on 4 vCPUs (AMD EPYC).", "Our DFT code, r²SCAN DFPT Γ-point phonons, permittivity and Born charges with their ground state (18 atoms, 81 k-points, further k-points of its own for the field's response): 85 s on 16 vCPUs (AMD EPYC).", "pydefect, finite-size charge corrections, 17 runs: 2 to 3 s each on 4 vCPUs, summing to 40 s.", "Its runs, timed or not, include those on the perfect crystal, and the semilocal search for the defect's structures."]}}